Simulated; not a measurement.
{"material": "amorphous SiO₂/largely crystalline HfO₂ with an oxide layer of 75% W and 25% Mo", "family": "dipole layers between amorphous silica and largely crystalline hafnia", "design": {"dopant": "W", "codopant": "Mo", "share": 25}, "added_cations_1e14_per_cm2": {"Mo": 1.81, "W": 5.44}, "method": "Learned potentials made this structure. NEP89 quenched the two films, and PET-MAD relaxed them, and then, with every mass set to 25 u, melted the middle of the stack at 5000 K, held it at 3200 K for 4.5 ps, cooled it to 1400 K in 9 ps and then to 100 K, and relaxed it. r²SCAN at 500 eV (PAW, Γ point, dipole correction) then relaxed it for up to 12 steps, towards 0.12 eV/Å. Atoms tagged 0 stayed where the potentials put them, and those tagged 2 moved as one body. The undoped stacks' and crystalline oxides' values were calculated beforehand in the DFT code, with the same PAW files. A threshold shift is the vacuum step of a blank, which is the same stack with a layer of HfO₂, less this stack's.", "check_against_measurements": "This method missed its check: for six elements, differences between mean shifts were 0.32 V off, where 0.25 was allowed and predicting no change gives 0.44. That supports a large change's direction, and not its size. The other quantities are unchecked. No measured shift was compared for Mo. No measured shift was compared for W.", "limits": "There is no silicon channel, gate metal or fixed charge, and the layer was put at the interface by hand. The potentials have no explicit long-range electrostatics. PET-MAD's energies favour large dipoles more than r²SCAN's do, so it probably exaggerates differences between layers. The slab's free faces can set its gap. The melt's height is fixed by an assumed volume for each oxide, which the added thickness mostly repeats.", "note": "This is one small glass. Its step scatters from glass to glass by 0.6 to 1.2 V, depending on the layer, so only the mean of many is a prediction. A state's shares are as the DFT code divides it among the atoms, and another division would give other shares.", "zero_of_the_shifts": "The blank only adds HfO₂ to HfO₂, which should shift nothing, yet its vacuum step lies 0.26 ± 0.05 V from that of the stack with no layer, for an unknown cause. So the zero of these shifts is unsure by about that much, and those from the blank were mostly more negative than the measured ones. This layer's mean shift is negative from the blank and positive from the stack with no layer, so the calculation doesn't show which way it moves a threshold.", "threshold_shift_of_all_cells_V": {"mean": -0.197, "standard_error": 0.074, "cells": 125, "mean_from_the_stack_with_no_layer": 0.069}, "r2SCAN": {"vacuum_step_hafnia_less_silica_eV": -1.51, "slab_gap_eV": 2.818, "highest_filled_state_shares": {"O": 0.96, "Si": 0.0, "Hf": 0.04, "W": 0.0, "Mo": 0.0}, "lowest_empty_state_shares": {"O": 0.37, "Si": 0.01, "Hf": 0.01, "W": 0.6, "Mo": 0.02}, "threshold_shift_V": 0.127, "largest_force_left_eV_per_angstrom": 0.097, "dopants": {"Mo": {"effective_coordination_number": 3.71, "oxygen_bond_angstrom": 1.756, "share_of_its_oxygens_on_Si": 0.0, "share_of_its_oxygens_on_Hf": 0.25}, "W": {"effective_coordination_number": 4.59, "oxygen_bond_angstrom": 1.847, "share_of_its_oxygens_on_Si": 0.17, "share_of_its_oxygens_on_Hf": 0.26}}, "Si_O_Si_bridges": 46, "oxygens_on_one_Si": 4, "O_O_bonds": 0}, "structure_from_the_learned_potentials": {"cell_angstrom": [10.5, 10.5, 31.0], "elements": "O O O O O O O O Si O Si O O O Si O Si O O Si O Si O O Si Si Si O O O Si O O O Si O Si O O O Si O O O O O O O O Si Si Si Si O Si O O O O Si O O Si O Si O Si O O O Si Si Hf O O Hf Hf O O O O Hf O O O O O Hf O Hf O O O O Hf O O Hf O Hf O Hf O O O O O O Hf O O O O Hf Hf Hf O Hf O O Hf O O O Hf O Hf O O O Hf Hf O O Hf O Hf O O O Hf O Hf O O O W W O O O O W O O W O O O Mo O O O Mo O O O O O W O O O O W O", "tags": "00101010110110110010100000011110010101010110100010100010111100111010101121212222121221211112112121121212221122221211212211212212212211211112121111111111111111111111111111111111", "positions_angstrom": [[5.346, 7.885, 5.609], [6.791, 5.822, 6.01], [9.779, 10.299, 12.605], [0.037, 2.566, 6.825], [6.019, 5.717, 12.373], [3.437, 4.273, 8.244], [8.603, 5.247, 12.222], [1.665, 0.792, 5.857], [3.799, 8.627, 11.521], [6.593, 0.873, 10.516], [1.586, 2.216, 6.619], [7.239, 5.071, 9.998], [0.519, 9.124, 10.668], [2.336, 8.826, 7.356], [7.31, 10.292, 9.517], [1.711, 3.423, 9.996], [7.77, 0.373, 6.458], [4.191, 5.452, 5.986], [6.9, 3.268, 11.77], [1.474, 7.513, 7.832], [5.002, 1.653, 12.418], [8.383, 5.905, 6.279], [7.542, 0.557, 8.054], [5.347, 9.317, 7.806], [9.937, 8.491, 6.069], [5.214, 8.133, 8.92], [2.143, 9.734, 5.994], [0.249, 3.764, 11.977], [4.847, 8.061, 12.622], [4.121, 8.019, 10.049], [10.069, 10.363, 11.016], [5.153, 6.782, 8.005], [8.458, 3.424, 8.145], [2.321, 1.893, 12.038], [2.932, 2.97, 9.059], [3.69, 10.225, 11.352], [5.375, 6.476, 6.408], [6.603, 1.561, 15.566], [8.534, 5.994, 7.904], [2.4, 7.939, 11.891], [9.028, 3.075, 6.647], [7.591, 1.116, 12.988], [9.85, 4.907, 9.882], [8.937, 9.77, 6.159], [0.312, 6.526, 11.654], [9.098, 7.178, 5.533], [3.725, 9.862, 5.554], [1.899, 6.135, 7.052], [8.791, 10.098, 10.102], [8.52, 4.809, 9.015], [5.066, 6.604, 13.334], [2.922, 4.879, 6.813], [5.168, 9.394, 6.177], [10.449, 7.977, 7.524], [9.049, 0.829, 13.611], [0.84, 8.941, 5.29], [6.592, 8.79, 9.67], [0.159, 1.353, 10.706], [1.905, 3.786, 16.359], [1.076, 2.592, 11.232], [6.382, 10.398, 5.744], [2.355, 1.893, 8.006], [1.164, 7.668, 10.89], [3.963, 2.139, 10.021], [6.546, 1.712, 11.913], [8.192, 1.866, 5.95], [3.74, 1.349, 11.455], [2.261, 3.598, 6.022], [1.594, 7.173, 9.405], [8.988, 4.465, 5.795], [10.041, 5.122, 11.475], [7.149, 4.84, 11.615], [3.94, 2.384, 25.284], [9.266, 7.651, 21.906], [2.65, 4.137, 25.654], [5.533, 7.506, 20.227], [1.274, 4.136, 24.185], [0.152, 9.386, 23.888], [7.932, 5.879, 23.694], [7.926, 9.381, 23.693], [4.049, 0.482, 21.447], [3.936, 9.384, 25.285], [4.126, 7.657, 21.759], [5.405, 5.885, 23.887], [5.09, 7.634, 25.706], [6.785, 4.143, 22.062], [2.678, 9.384, 23.702], [5.483, 4.164, 20.467], [1.538, 5.892, 20.208], [0.329, 4.238, 20.386], [6.791, 2.478, 20.11], [7.896, 7.632, 25.646], [6.786, 0.681, 21.986], [9.531, 9.348, 20.103], [1.273, 7.637, 24.186], [6.768, 7.619, 21.98], [2.645, 0.634, 25.656], [2.944, 9.312, 21.642], [9.301, 0.725, 21.728], [3.942, 5.884, 25.282], [0.068, 4.231, 18.338], [6.525, 4.135, 24.18], [3.786, 8.814, 19.506], [10.337, 7.636, 25.71], [5.092, 4.134, 25.707], [2.648, 7.637, 25.658], [1.53, 0.588, 22.021], [1.594, 4.121, 22.053], [9.185, 9.384, 25.277], [2.682, 5.888, 23.701], [0.154, 2.386, 23.888], [5.401, 9.386, 23.89], [4.298, 2.523, 20.011], [9.186, 2.385, 25.278], [5.604, 0.836, 20.131], [0.228, 0.624, 20.329], [5.088, 0.635, 25.709], [2.904, 2.364, 21.532], [7.895, 0.637, 25.642], [10.335, 0.635, 25.706], [0.179, 7.595, 20.42], [6.502, 9.382, 20.139], [7.898, 4.137, 25.655], [0.544, 10.338, 18.106], [6.518, 0.636, 24.177], [7.928, 2.393, 23.694], [8.06, 9.379, 21.539], [0.157, 5.887, 23.893], [10.339, 4.133, 25.708], [3.818, 6.042, 16.344], [1.271, 0.636, 24.184], [9.186, 5.883, 25.28], [9.431, 2.395, 19.717], [4.297, 5.797, 20.003], [6.52, 7.636, 24.176], [1.525, 7.676, 22.034], [2.964, 5.864, 21.592], [1.813, 3.744, 13.969], [9.384, 6.499, 16.643], [2.68, 2.382, 23.703], [8.168, 5.907, 21.58], [5.402, 2.386, 23.889], [8.146, 2.409, 21.59], [9.318, 4.094, 21.755], [9.693, 3.524, 16.068], [2.981, 0.505, 18.198], [9.168, 3.184, 17.908], [3.046, 4.708, 15.116], [0.997, 7.696, 18.268], [5.685, 7.382, 17.916], [1.406, 6.253, 15.492], [8.945, 0.084, 15.046], [0.66, 2.848, 15.197], [8.542, 9.191, 17.404], [9.99, 2.148, 13.835], [4.855, 7.582, 16.402], [7.704, 4.032, 18.058], [6.775, 5.869, 20.117], [4.082, 4.125, 21.92], [0.405, 7.204, 16.564], [4.403, 3.708, 15.17], [5.647, 0.7, 18.122], [3.242, 8.529, 16.895], [5.412, 0.616, 16.308], [3.662, 5.837, 13.664], [3.906, 1.139, 15.745], [0.302, 8.894, 15.878], [1.549, 9.432, 20.135], [5.5, 9.259, 15.858], [2.437, 9.409, 18.348], [1.413, 2.378, 20.174], [8.941, 1.365, 17.405], [5.699, 6.919, 14.831], [9.552, 5.959, 20.072], [9.667, 10.271, 16.747], [0.927, 1.266, 15.849]]}, "structure_after_r2SCAN": {"cell_angstrom": [10.5, 10.5, 31.0], "elements": "O O O O O O O O Si O Si O O O Si O Si O O Si O Si O O Si Si Si O O O Si O O O Si O Si O O O Si O O O O O O O O Si Si Si Si O Si O O O O Si O O Si O Si O Si O O O Si Si Hf O O Hf Hf O O O O Hf O O O O O Hf O Hf O O O O Hf O O Hf O Hf O Hf O O O O O O Hf O O O O Hf Hf Hf O Hf O O Hf O O O Hf O Hf O O O Hf Hf O O Hf O Hf O O O Hf O Hf O O O W W O O O O W O O W O O O Mo O O O Mo O O O O O W O O O O W O", "tags": "00101010110110110010100000011110010101010110100010100010111100111010101121212222121221211112112121121212221122221211212211212212212211211112121111111111111111111111111111111111", "positions_angstrom": [[5.346, 7.885, 5.609], [6.791, 5.822, 6.01], [9.765, 10.232, 12.563], [0.037, 2.566, 6.825], [6.038, 5.658, 12.424], [3.437, 4.273, 8.244], [8.627, 5.242, 12.233], [1.665, 0.792, 5.857], [3.815, 8.596, 11.554], [6.649, 0.843, 10.542], [1.586, 2.216, 6.619], [7.25, 5.081, 10.012], [0.631, 9.227, 10.62], [2.336, 8.826, 7.356], [7.341, 10.276, 9.51], [1.718, 3.424, 10.001], [7.77, 0.373, 6.458], [4.191, 5.452, 5.986], [6.964, 3.246, 11.753], [1.474, 7.513, 7.832], [5.032, 1.668, 12.401], [8.383, 5.905, 6.279], [7.542, 0.557, 8.054], [5.347, 9.317, 7.806], [9.937, 8.491, 6.069], [5.214, 8.133, 8.92], [2.143, 9.734, 5.994], [0.353, 3.862, 12.026], [4.818, 7.976, 12.671], [4.152, 8.007, 10.077], [10.093, 10.393, 10.987], [5.153, 6.782, 8.005], [8.458, 3.424, 8.145], [2.334, 1.861, 12.014], [2.932, 2.97, 9.059], [3.747, 10.2, 11.403], [5.375, 6.476, 6.408], [6.636, 1.41, 15.651], [8.534, 5.994, 7.904], [2.396, 7.93, 11.895], [9.028, 3.075, 6.647], [7.628, 1.124, 13.024], [9.849, 4.874, 9.896], [8.937, 9.77, 6.159], [0.244, 6.62, 11.604], [9.098, 7.178, 5.533], [3.725, 9.862, 5.554], [1.899, 6.135, 7.052], [8.843, 10.081, 10.049], [8.52, 4.809, 9.015], [5.062, 6.524, 13.385], [2.922, 4.879, 6.813], [5.168, 9.394, 6.177], [10.449, 7.977, 7.524], [9.09, 0.766, 13.6], [0.84, 8.941, 5.29], [6.61, 8.783, 9.654], [0.098, 1.432, 10.771], [1.981, 3.597, 16.417], [1.093, 2.629, 11.264], [6.382, 10.398, 5.744], [2.355, 1.893, 8.006], [1.168, 7.726, 10.87], [3.968, 2.12, 10.009], [6.588, 1.699, 11.925], [8.192, 1.866, 5.95], [3.767, 1.332, 11.446], [2.261, 3.598, 6.022], [1.604, 7.188, 9.404], [8.988, 4.465, 5.795], [10.061, 5.162, 11.475], [7.178, 4.825, 11.628], [3.868, 2.252, 25.367], [9.194, 7.526, 21.968], [2.579, 4.005, 25.737], [5.452, 7.375, 20.322], [1.203, 4.003, 24.267], [0.081, 9.254, 23.971], [7.86, 5.747, 23.777], [7.855, 9.248, 23.776], [3.96, 0.336, 21.516], [3.865, 9.252, 25.368], [4.06, 7.525, 21.87], [5.334, 5.752, 23.969], [5.019, 7.502, 25.788], [6.71, 4.016, 22.145], [2.607, 9.252, 23.785], [5.394, 4.035, 20.556], [1.463, 5.757, 20.297], [0.261, 4.109, 20.465], [6.718, 2.366, 20.185], [7.825, 7.5, 25.729], [6.707, 0.562, 22.061], [9.446, 9.226, 20.165], [1.202, 7.504, 24.269], [6.702, 7.482, 22.062], [2.574, 0.502, 25.739], [2.861, 9.166, 21.723], [9.224, 0.599, 21.809], [3.871, 5.752, 25.365], [0.056, 4.087, 18.411], [6.454, 4.003, 24.262], [3.675, 8.617, 19.6], [10.266, 7.504, 25.792], [5.021, 4.002, 25.79], [2.577, 7.505, 25.74], [1.445, 0.451, 22.1], [1.516, 3.982, 22.13], [9.114, 9.252, 25.36], [2.611, 5.756, 23.784], [0.083, 2.254, 23.971], [5.33, 9.254, 23.972], [4.218, 2.387, 20.109], [9.115, 2.253, 25.361], [5.531, 0.719, 20.225], [0.142, 0.491, 20.416], [5.017, 0.503, 25.792], [2.823, 2.222, 21.614], [7.824, 0.504, 25.725], [10.264, 0.503, 25.789], [0.104, 7.46, 20.49], [6.417, 9.251, 20.236], [7.826, 4.005, 25.738], [0.544, 10.136, 18.116], [6.447, 0.504, 24.26], [7.857, 2.261, 23.777], [7.984, 9.25, 21.613], [0.086, 5.755, 23.976], [10.268, 4.001, 25.791], [3.815, 5.916, 16.427], [1.2, 0.503, 24.267], [9.115, 5.751, 25.363], [9.353, 2.244, 19.764], [4.214, 5.673, 20.1], [6.449, 7.504, 24.259], [1.449, 7.546, 22.108], [2.89, 5.739, 21.68], [1.932, 3.555, 14.021], [9.362, 6.325, 16.669], [2.609, 2.25, 23.785], [8.092, 5.774, 21.656], [5.331, 2.254, 23.972], [8.066, 2.284, 21.669], [9.246, 3.951, 21.825], [9.782, 3.328, 16.106], [2.996, 0.344, 18.319], [9.187, 3.015, 17.941], [3.112, 4.563, 15.176], [0.945, 7.503, 18.325], [5.625, 7.295, 17.994], [1.387, 6.024, 15.56], [8.994, -0.02, 15.021], [0.758, 2.671, 15.239], [8.494, 9.07, 17.337], [10.099, 2.038, 13.821], [4.81, 7.48, 16.472], [7.712, 3.853, 18.019], [6.697, 5.735, 20.195], [4.002, 3.993, 22.008], [0.392, 7.006, 16.614], [4.512, 3.63, 15.252], [5.658, 0.589, 18.22], [3.18, 8.403, 16.96], [5.418, 0.515, 16.412], [3.676, 5.718, 13.72], [3.928, 1.114, 15.883], [0.29, 8.69, 15.888], [1.463, 9.306, 20.203], [5.441, 9.171, 15.934], [2.369, 9.272, 18.418], [1.338, 2.235, 20.254], [9.027, 1.196, 17.43], [5.666, 6.85, 14.89], [9.478, 5.821, 20.156], [9.686, 10.096, 16.712], [0.98, 1.072, 15.866]]}, "run_times": ["melt and quench of 2 cells with the learned potential PET-MAD, 64 runs (176 atoms): 2,081 to 5,469 s each on 4 vCPUs (AMD EPYC, Intel Xeon).", "r²SCAN relaxation, 127 runs (176 atoms): 154 to 815 s each on 16 vCPUs (AMD EPYC, Intel Xeon).", "HSE06 single point, 4 runs (176 atoms): 682 to 804 s each on 16 vCPUs (AMD EPYC, Intel Xeon)."]}